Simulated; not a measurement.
{"formula": "Cs2Sn(NH2)6", "space_group": "P-3", "property": "point defect", "of": {"defect": "H vacancy", "site": ["H", "6g", 0.0682, 0.2584, 0.6064]}, "method": {"name": "HSE06 supercell at one k-point, with the atoms held where r²SCAN+rVV10 left them after a search in PBEsol, and corrected for its size", "program": "VASP 6.6.1, with our DFT code for the band gap and the permittivities, and pydefect 0.10.1 for the correction"}, "notes": ["The remaining notes are on the crystal's structure and ground state.", "The gap in r²SCAN+rVV10 is typically 20 to 30% too narrow, by our tests."], "caution": "Some of these results are doubtful; see the notes after them.", "structure": {"cell": {"a": 6.869, "c": 5.554}, "sites": [["Cs", "2d", "1/3", "2/3", 0.2402], ["Sn", "1a", 0, 0, 0], ["N", "6g", 0.1071, 0.3028, 0.7824], ["H", "6g", 0.0682, 0.2584, 0.6064], ["H", "6g", 0.1269, 0.7226, 0.7853]], "relaxed_in": "r²SCAN+rVV10", "starting_structure": "a calculated one from the Materials Project"}, "values": {"stable_charges": null, "transition_levels": null}, "ground_state": {"method": "r²SCAN+rVV10", "program": "our DFT code", "energy_above_hull_meV_per_atom": 0, "magnetic_order": "none"}, "notes_on_the_results": {"notes": ["Charges from +1 to −1 were calculated, in a supercell of 126 atoms whose images lie 11.9 Å apart. There, at one mean-value k-point, away from Γ, VASP relaxed six defect structures with PBEsol, and then, with r²SCAN+rVV10, the best at each charge that the defect held. A relaxation stops, often at its first step in the second functional, once it is predicted to gain under 4 meV more in the first or 8 meV in the second, and that gain is counted. One that runs out of steps may have up to 50 meV left. The size correction (after Kumagai and Oba) uses a static permittivity of 5.7 to 6.5 by axis. Of two sites it is on the one that is lowest at a charge of −1, by 0.07 eV in PBEsol. Its other charges were started only there, and on another site its levels may differ.", "VASP then ran HSE06 on three of the defect's structures and on the perfect cell, with the atoms held. Those are the states that were stable in r²SCAN or might become so, and the hybrid hasn't tested any other charge. The valence-band top is the perfect cell's highest level, moved by r²SCAN's step from its k-point to the true top, and the gap of 4.2 eV is HSE06's by our DFT code. These values leave out spin–orbit coupling, which narrows the ground state's gap by 0.03 eV.", "Its levels in HSE06 aren't settled, since not every run finished soundly.", "Counting from the valence-band top, the study from r²SCAN+rVV10's energies, in the same gap, has (0/−1) at 2.30 eV.", "These further numbers aren't settled. By HSE06's own states, at 0 and −1, (0/−1) lies 1.89 eV below the conduction-band bottom."], "on_the_method": {"known_error": "This sort of defect wasn't checked systematically, but donors' levels deeper than 0.1 eV were 0.3 eV from measured ones on average, and anion vacancies' 0.5 eV."}}, "run_times": {"this_property": ["Our DFT code, r²SCAN single point (21 atoms, 4×4×4 k-mesh): 10 s on 4 vCPUs (AMD EPYC).", "Our DFT code, r²SCAN single point (21 atoms, 180 k-points): 7 s on 16 vCPUs (AMD EPYC).", "Our DFT code, r²SCAN single point with band energies (21 atoms, 4×4×4 k-mesh, bands at 62 k-points): 8 s on 16 vCPUs (AMD EPYC).", "Our DFT code, r²SCAN single point with band energies (21 atoms, 4×4×4 k-mesh, bands at 3 k-points): 8 s on 4 vCPUs (AMD EPYC).", "Our DFT code, HSE06 single point (21 atoms, 36 k-points): 24 s on 16 vCPUs (AMD EPYC).", "Our DFT code, r²SCAN single point with band energies (21 atoms, 96 k-points, bands at 4 k-points): 12 s on 4 vCPUs (Intel Xeon).", "Our DFT code, r²SCAN DFPT Γ-point phonons, permittivity and Born charges with their ground state (21 atoms, 4×4×4 k-mesh, further k-points of its own for the field's response): 22 s on 16 vCPUs (AMD EPYC).", "pydefect, finite-size charge corrections, 6 runs: 2 to 4 s each on 4 vCPUs, summing to 16 s.", "Its runs, timed or not, include those on the perfect crystal, and the semilocal search for the defect's structures."]}}